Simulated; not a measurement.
{"formula": "Zr6IrCu5", "space_group": "Cmmm", "property": "magnetic ground state among collinear orders", "method": {"name": "r²SCAN", "program": "dft", "known_error": "On metals with no moment on V to Ni or in an f shell in our tests, it told rightly whether a magnet has a net moment or is an antiferromagnet in 4 of 7, gave moments to 7 of 18 that have no magnetic order, and made weak magnets' moments several times too large. Its competing phases and elements may have used any of our builds. Put on one zero, their energies agreed within 0.13 meV per atom in nine of ten, but about one magnetic run in fifty ended in another state."}, "notes": ["The moments are spins alone, and a site's is that within a sphere whose radius is about 0.4 of its atom's shortest bond.", "A label such as Zr1 counts that element's sites, in the structure's order.", "The values with spin–orbit coupling rest on a further run, with no atom moved and the spins started along c. All the others leave it out."], "caution": "Some of these results are doubtful; see the notes after them.", "structure": {"cell": {"a": 4.594, "b": 13.779, "c": 6.591}, "sites": [["Zr", "4k", 0, 0, 0.249], ["Zr", "8n", 0, 0.334, 0.2511], ["Ir", "2b", 0.5, 0, 0], ["Cu", "2c", 0.5, 0, 0.5], ["Cu", "4i", 0, 0.1727, 0], ["Cu", "4j", 0, 0.1637, 0.5]], "relaxed_in": "r²SCAN", "starting_structure": "a calculated one from the Alexandria database"}, "values": {"magnetic_order": "ferrimagnetic", "kind_of_order_is_decided_in_this_method": false, "net_moment_μB_per_formula_unit": 1.91, "magnetisation_T": 0.11, "site_moments_μB": {"Zr1": 0.12, "Zr2": 0.19, "Ir": -0.1, "Cu1": 0.04, "Cu2": 0.04, "Cu3": 0.07}, "spin_polarisation_at_fermi_level_percent": -9, "with_spin_orbit": {"sizes_of_spin_moments_μB": {"Zr": 0.14}, "net_spin_moment_μB_per_formula_unit": 1.65}, "without_it_on_the_same_k_points": {"sizes_of_spin_moments_μB": {"Zr": 0.14}, "net_spin_moment_μB_per_formula_unit": 1.68}, "list_of_orders": [{"order": "parallel spins", "energy_meV_per_magnetic_atom": 0}, {"order": "spins opposed in all of the Zr2–Zr2 pairs at 4.58 Å", "energy_meV_per_magnetic_atom": 2.6}, {"order": "no moments", "energy_meV_per_magnetic_atom": 5.0}]}, "ground_state": {"method": "r²SCAN", "program": "dft", "energy_above_hull_meV_per_atom": 54}, "notes_on_the_results": {"notes": ["By their coarse meshes of k-points, the list's energies can be several meV off.", "The polarisation is averaged over about 0.1 eV, and is negative since it favours the minority spin.", "The magnetic order is undecided, since the lowest states are too close to rank with confidence. One of them has opposed spins and no net moment, and the values are for another. Spins are opposed in all of the Ir–Zr1 pairs at 2.82 Å and in all of the Ir–Zr2 pairs at 2.82 Å. DFT often gives a metal weak moments that the real one lacks, so this one's may not be real.", "No state is clearly lower than this one, of those found from 26 collinear starts. The list's distances and energies, per Zr or Ir atom, are from rougher runs with fewer k-points, on the structure relaxed from parallel spins. With the full k-points, and relaxed only where that promised a gain, the best other state whose large spins aren't parallel lies 1.2 meV per Zr or Ir atom higher. One rougher run, whose opposed spins are slight within the atomic spheres, ended 2.1 meV per Zr or Ir atom above parallel spins, and isn't counted among the other states."]}}